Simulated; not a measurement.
{"formula": "Ti3NbFe8", "space_group": "R3m", "property": "Bader charges", "method": {"name": "r²SCAN, with Bader's analysis of the density", "program": "our DFT code", "known_error": "In our tests on over 100 crystals, our DFT code's and VASP's mean charges of an element differed by 0.01 e in the median, and by about 0.3 e at most, in perchlorates, where our DFT code's match a calculation with all the electrons."}, "notes": ["Sites are numbered by element in the order of the structure's list, and are given only where an element's atoms differ by 0.05 e or more.", "A Bader charge is not an oxidation state: in a salt it's usually smaller, and in an alloy it also counts how the atoms share the space.", "Our own script averages the atoms' charges, and gives any maximum of the density on a bond between two like atoms of a non-metal or metalloid to those atoms.", "Electrons between the atoms, as in an electride, count as an atom's unless the density has a maximum there.", "The remaining notes are on the crystal's structure and ground state.", "r²SCAN puts the magnetic metals Cr, Fe and Co too low in energy beside many of their compounds, so one that has been made can seem unstable, most of all where that element is among its competing phases.", "r²SCAN can give a metal moments that are too large, or that the real one lacks, and can choose the wrong order."], "structure": {"cell": {"a": 4.837, "c": 23.702}, "sites": [["Ti", "3a", 0, 0, 0], ["Ti", "3a", 0, 0, 0.1244], ["Ti", "3a", 0, 0, 0.4982], ["Nb", "3a", 0, 0, 0.6237], ["Fe", "3a", 0, 0, 0.3116], ["Fe", "3a", 0, 0, 0.8116], ["Fe", "9b", 0.1666, 0.8334, 0.3951], ["Fe", "9b", 0.1665, 0.8335, 0.8947]], "relaxed_in": "r²SCAN", "starting_structure": "a guess, made by putting other elements into another crystal's structure, and relaxing or resizing it with learned potentials"}, "values": {"mean_charges_e": {"Ti": 1.3, "Nb": 0.82, "Fe": -0.59}, "charges_of_unlike_sites_e": {"Fe1": -0.55, "Fe2": -0.63, "Fe3": -0.61, "Fe4": -0.57}, "mean_basin_volumes_Å3": {"Ti": 10.8, "Nb": 15.5, "Fe": 14.0}}, "ground_state": {"method": "r²SCAN", "program": "our DFT code", "energy_above_hull_meV_per_atom": 5, "magnetic_order": "ferrimagnetic"}, "run_times": {"this_property": ["Our DFT code, r²SCAN single point with Bader charges (12 atoms, 500 k-points, spin-polarised): 37 s on 16 vCPUs (AMD EPYC)."]}}